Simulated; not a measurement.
{"formula": "HfTi5C3", "space_group": "C2/m", "property": "optical response and colour of a metal", "method": {"name": "r²SCAN", "program": "dft", "known_error": "In our tests on 21 metals, its reflectance near 633 nm missed the measured one by 4 percentage points in the median, but by 19 to 28 in copper, TiN and AuAl₂, and in an earlier test by 38 in VN."}, "notes": ["The spectrum is that of independent particles, without local fields or spin–orbit coupling. The free electrons' damping isn't calculated, but taken as 0.1 eV. The transitions between bands are smeared by 0.1 eV, and their lifetimes, which would smooth peaks and dips, are left out.", "A reflectance is a flat surface's at normal incidence, and the colour is that of its mirror reflection in daylight. They and ε are means over polarisations. The film is free-standing and has that mean ε, and the sunlight is AM1.5G. The sphere is far smaller than the wavelength, and a value for a range is a mean over photon energy.", "The lowest plasmon is taken as the first energy at which ε₁ rises through zero with an ε₂ under 2, or under 5 if that zero is sharp. The strongest peak of energy loss can lie far higher. Over 8 eV ε₁ often grazes zero, so the plasmon can be many eV wide, and another zero could have counted. Its energy hasn't been tested against measurement."], "structure": {"cell": {"a": 9.7, "b": 7.073, "c": 7.972, "beta": 115.6}, "sites": [["Hf", "4i", 0.1036, 0, 0.3045], ["Ti", "4g", 0, 0.3003, 0], ["Ti", "4i", 0.2352, 0, 0.0311], ["Ti", "4i", 0.4311, 0, 0.6339], ["Ti", "8j", 0.166, 0.2005, 0.6708], ["C", "2a", 0, 0, 0], ["C", "2c", 0, 0, 0.5], ["C", "4i", 0.3339, 0, 0.8343], ["C", "4i", 0.3416, 0, 0.3322]], "relaxed_in": "r²SCAN", "starting_structure": "a calculated one from the Alexandria database"}, "values": {"unscreened_plasma_energy_of_free_electrons_eV": 3.37, "least_unscreened_plasma_energy_over_polarisations_eV": 3.0, "polarisation_of_plasmon_and_onset": "in the direction in which the crystal conducts best", "lowest_plasmon_eV": 16.56, "interband_onset_eV": null, "reflectance_percent": {"450 nm": 43, "550 nm": 43, "633 nm": 41, "650 nm": 41}, "permittivity_at_633_nm": {"ε1": 5.3, "ε2": 13}, "interband_ε2": {"0.5 eV": 23, "0.75 eV": 22, "1 eV": 24, "1.25 eV": 20, "1.5 eV": 15, "2 eV": 13, "3 eV": 12, "5 eV": 9.5}, "colour_CIELAB": {"L*": 71, "a*": -2, "b*": -1, "C*": 2}, "sunlight_absorbed_by_an_opaque_piece_percent": 51, "daylight_through_a_10_nm_film_percent": 31, "width_of_hyperbolic_range_eV": 0.0, "absorption_of_a_small_sphere_in_water_um2_per_um3": {"400 to 700 nm": 14, "700 to 1350 nm": 7.5}, "mean_interband_ε2_from_800_to_2500_nm": 21}, "ground_state": {"method": "r²SCAN", "program": "dft", "energy_above_hull_meV_per_atom": 55, "magnetic_order": "none"}, "notes_on_the_results": {"notes": ["The free electrons' plasma energy is 3.37 eV (3.7 at 47° from a, 3.4 along b and 3.0 at 22° from c). The plasmon is given for light polarised in the direction in which the crystal conducts best. That polarisation's ε₁ first rises through zero at 0.87 eV, but with an ε₂ of 15 that is too damped to count as a plasmon. The lowest zero that is sharp, or has little loss, is the plasmon at 16.56 eV.", "For light polarised in the direction in which the crystal conducts best, the ε₂ of the transitions between bands is already over 1 at 0.3 eV, the lowest energy that is looked at, so no onset is given. A clear window, in which it stays under 1 just above the plasmon, is looked for only where the plasmon lies under 5 eV.", "At 633 nm, by axis, ε is 4.4 + 16i along b, 5.0 + 8.1i at 46° from a and 6.6 + 16i at 20° from c. Depending on the polarisation, the reflectance runs from 32 to 46%, a contrast of 14 points.", "The absorption of a small sphere of it in water has no strong, clear peak between 0.5 and 5 eV, but rises to 44 μm² per μm³ by 5 eV. The sphere's plasmon needs ε₁ near −3.5 and a small ε₂.", "From 5.51 eV to 6.24 eV, ε₁ is negative for one polarisation and positive for another, and that is the widest of several such stretches. But to count as hyperbolic it has to be larger in size than ε₂ in both, and no such range is 0.05 eV wide. Within that stretch it comes nearest at 6.06 eV, where ε is −2.4 + 11i along b and 2.5 + 11i at 56° from a."]}, "run_times": {"this_property": ["r²SCAN single point with independent-particle optics (18 atoms, 245 k-points, 137 empty bands): 23 min on 16 vCPUs (AMD EPYC)."]}}